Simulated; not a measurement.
{"formula": "CsUNbO6", "space_group": "P2_1/c", "property": "Bader charges", "method": {"name": "r²SCAN, with Bader's analysis of the density", "program": "our DFT code", "known_error": "In our tests on over 100 crystals, our DFT code's and VASP's mean charges of an element differed by 0.01 e in the median, and by about 0.3 e at most, in perchlorates, where our DFT code's match a calculation with all the electrons."}, "notes": ["Sites are numbered by element in the order of the structure's list, and are given only where an element's atoms differ by 0.05 e or more.", "A Bader charge is not an oxidation state: in a salt it's usually smaller, and in an alloy it also counts how the atoms share the space.", "Our own script averages the atoms' charges, and gives any maximum of the density on a bond between two like atoms of a non-metal or metalloid to those atoms.", "The values leave out spin–orbit coupling.", "The remaining notes are on the crystal's structure and ground state.", "Where empty 5f levels set the gap, that in r²SCAN can be far narrower than a hybrid functional's, and we haven't tested it against measurement.", "With spin–orbit coupling a gap in r²SCAN is usually too narrow, so it needn't be nearer the real one than the gap without."], "caution": "The crystal's structure or ground state is in some doubt; see the notes after the results.", "values": {"mean_charges_e": {"Cs": 0.92, "U": 3.05, "Nb": 2.72, "O": -1.12}, "charges_of_unlike_sites_e": {"O1": -1.07, "O2": -0.97, "O3": -0.97, "O4": -1.21, "O5": -1.26, "O6": -1.21}, "mean_basin_volumes_Å3": {"Cs": 37.9, "U": 14.3, "Nb": 10.7, "O": 17.3}}, "structure": {"cell": {"a": 7.577, "b": 8.729, "c": 10.703, "beta": 104.61}, "sites": [["Cs", "4e", 0.0384, 0.2262, 0.3585], ["U", "4e", 0.4872, 0.0177, 0.1784], ["Nb", "4e", 0.3865, 0.6504, 0.9444], ["O", "4e", 0.1515, 0.6329, 0.9288], ["O", "4e", 0.2469, 0.0604, 0.1262], ["O", "4e", 0.2723, 0.0222, 0.7676], ["O", "4e", 0.425, 0.7126, 0.7795], ["O", "4e", 0.4655, 0.0585, 0.3895], ["O", "4e", 0.4646, 0.6473, 0.5052]], "relaxed_in": "r²SCAN", "starting_structure": "a measured one from the Crystallography Open Database"}, "ground_state": {"method": "r²SCAN", "program": "our DFT code", "energy_above_hull_meV_per_atom": 0, "magnetic_order": "none"}, "notes_on_the_results": {"notes": ["The basins leave out 3% of the cell, where the density is under 0.001 electrons per bohr³.", "The remaining notes are on the crystal's structure and ground state.", "The ground state's band edges weren't searched for again with spin–orbit coupling, so its gap with that may be too wide."]}, "run_times": {"this_property": ["Our DFT code, r²SCAN single point with Bader charges (36 atoms, 60 k-points): 32 s on 16 vCPUs (AMD EPYC)."]}}